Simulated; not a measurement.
{"formula": "La2AuO4", "space_group": "I4/mmm", "property": "lattice thermal conductivity", "of": {"temperature_K": 300}, "method": {"name": "harmonic phonons by finite displacements in r²SCAN", "program": "Our DFT code for the forces and phonopy 4.13 for the interpolation, with our own scripts for the force constants and sums", "known_error": "In our tests of r²SCAN, 11 of 136 crystals with a measured structure had an imaginary mode, and in 7 crystals whose lowest mode was at 20i to 73i cm⁻¹, VASP's lay within 9 cm⁻¹ of it."}, "notes": ["The electrons are smeared by 0.15 eV, which weakens any anomaly that comes from the Fermi surface.", "In a metal an imaginary mode can depend on the functional: in our test on a compound without moments, one of about 70i cm⁻¹ in r²SCAN was a real 75 in PBEsol.", "The k-points can move a metal's low modes far: in our tests a denser mesh raised one by half in one metal, and made a large imaginary one real in another.", "Wavevectors q are in the reciprocal axes of the conventional cell.", "The values leave out spin–orbit coupling."], "caution": "Some of these results are doubtful; see the notes after them.", "values": {"conductivity_W_per_m_K": null}, "structure": {"cell": {"a": 4.173, "c": 12.402}, "sites": [["La", "4e", 0, 0, 0.3476], ["Au", "2a", 0, 0, 0], ["O", "4c", 0, 0.5, 0], ["O", "4d", 0, 0.5, 0.25]], "relaxed_in": "r²SCAN", "starting_structure": "a calculated one from the Alexandria database"}, "ground_state": {"method": "r²SCAN", "program": "our DFT code", "energy_above_hull_meV_per_atom": 93, "magnetic_order": "none"}, "notes_on_the_results": {"notes": ["No conductivity was calculated, since the Boltzmann equation needs every phonon to be real.", "The imaginary modes weren't calculated again with more k-points, although too few can make one where the bands are steep.", "There are imaginary modes at 1 of the 4 wavevectors that were calculated. The lowest calculated mode is 130i cm⁻¹ at q = (1/2, 1/2, 0). It has 100% of its kinetic energy on O, and moves the atoms mostly perpendicular to c. O moves furthest. So the crystal, as calculated, would distort at 0 K, unless zero-point motion prevents it. Heat can make such a structure stable, which harmonic phonons can't show."]}, "run_times": {"this_property": ["Our DFT code, r²SCAN single point (7 atoms, 800 k-points): 34 s on 4 vCPUs (Intel Xeon).", "Our DFT code, r²SCAN single point, 23 runs: from 10 s (7 atoms, 800 k-points) to 56 s (14 atoms, 400 k-points) on 16 vCPUs, summing to 10 min.", "phonopy, phonon spectrum and thermal properties from given force constants (7 atoms): 2 s on 4 vCPUs (Intel Xeon).", "phonopy, phonon density of states from given force constants (7 atoms): 2 s on 4 vCPUs (Intel Xeon).", "Together these used 2.7 vCPU-hours."]}}